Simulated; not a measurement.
{"formula": "Zr3InN", "space_group": "Cmcm", "property": "surface energy and work function", "of": {"face": "(0 1 0)", "termination": "half a plane of In, with 2 Zr at 1.57 Å beneath it as cut"}, "method": {"name": "r²SCAN on a slab", "program": "dft", "known_error": "In our r²SCAN tests, work functions were 0.2 eV too low on average and up to 0.7 (37 faces of 16 crystals), and five elements' mean surface energies within 21% of measurement; compounds' are untested."}, "notes": ["The surface stress is rough: in our test on one face of a metal, it went from 0.8 to 1.9 N/m with the mesh and the thickness.", "The cut leaves half of one plane on each side, and a face that ends in a whole plane can have very different values.", "The cut breaks 25.7 Zr–In (3.03 to 3.04 Å) and 12.9 Zr–Zr (3.58 Å) bonds per nm², for the two new faces together.", "The slab is bare and stoichiometric. A learned potential (PET-OMat) chose its cut and starting positions, from which r²SCAN relaxed it. A reconstruction may have been missed, and no other thickness was tried."], "caution": "The crystal's structure or ground state is in some doubt; see the notes after the results.", "structure": {"cell": {"a": 3.383, "b": 11.928, "c": 9.188}, "sites": [["Zr", "4c", 0, 0.0367, 0.25], ["Zr", "8f", 0, 0.379, 0.0372], ["In", "4c", 0, 0.7475, 0.25], ["N", "4a", 0, 0, 0]], "relaxed_in": "r²SCAN", "starting_structure": "a calculated one, made by putting other elements into a structure from the Materials Project or the Crystallography Open Database and relaxing it with the learned potential PET-OMat", "slab": {"atoms": 30, "thickness_A": 17.9, "surface_cell": {"a": 3.38, "b": 9.19, "gamma": 90.0}}}, "values": {"surface_energy_J_per_m2": 1.82, "work_function_eV": 4.75, "tensile_surface_stress_averaged_over_directions_N_per_m": 2.5, "outer_atoms_move_out_from_slab_middle_A": {"In": 0.05}}, "ground_state": {"method": "r²SCAN", "program": "dft", "energy_above_hull_meV_per_atom": 0, "magnetic_order": "none"}, "notes_on_the_results": {"notes": ["Another cut of this face gives 1.76 J/m².", "The remaining notes are on the crystal's structure and ground state.", "Learned potentials relaxed some other structures of this formula and put them higher, and DFT didn't calculate them, so one may still be lower."]}, "run_times": {"this_property": ["The learned potential PET-OMat, first guess at the structure, which DFT may not use (10 atoms): 13 s on 4 vCPUs (AMD EPYC).", "The learned potential PET-OMat, screening and relaxations of candidate slabs, 3 runs (at most 112 atoms): from 38 s (1 face) to 4.5 min (14 faces) on 16 vCPUs (Intel Xeon), summing to 6.0 min.", "r²SCAN relaxation in a fixed cell, 3 runs (cell with vacuum): from 47 s (30 atoms, 44 k-points, 4 steps) to 79 s (20 atoms, 66 k-points, 5 steps) on 16 vCPUs, summing to 3.3 min.", "r²SCAN single point, 2 runs (cell with vacuum): 57 s (50 atoms, 42 k-points) and 90 s (20 atoms, 144 k-points) on 16 vCPUs.", "r²SCAN single point, 4 runs: from 48 s (10 atoms, 1,056 k-points) to 99 s (30 atoms, 96 k-points, cell with vacuum) on 4 vCPUs, summing to 4.8 min.", "r²SCAN relaxation in a fixed cell (30 atoms, 44 k-points, cell with vacuum, 5 steps): 31 s on 16 vCPUs (AMD EPYC).", "r²SCAN single point (30 atoms, 96 k-points, cell with vacuum): 34 s on 16 vCPUs (AMD EPYC).", "Together these used 3.8 vCPU-hours.", "These runs were for 4 cuts of its faces together."]}}